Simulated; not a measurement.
{"formula": "MgNiFe4O8", "space_group": "C2/m", "property": "electric field gradients and quadrupole couplings", "method": {"name": "r²SCAN+U (U = 2.4 eV on Ni and 2.5 eV on Fe)", "program": "our DFT code", "known_error": "In our tests on 74 crystals, none a known magnet or with a U, 83 quadrupole couplings lay typically 10% from the measured ones, but small ones can be far off, and in four salts with nearly degenerate d orbitals Fe's Mössbauer splittings were mostly 1.6 to 3 times too large."}, "notes": ["The gradients are for atoms at rest. Vzz is the tensor's principal value of largest size. A coupling is the size of eQVzz/h, for the isotope's tabulated quadrupole moment Q (Stone, IAEA, INDC(NDS)-0833, 2021). A site's number counts its element's sites in the structure's order.", "The gradient at Ni is less sure than the known error says. In our repeats of gradients over 0.3 × 10²¹ V/m² that passed our other checks, our DFT code's and VASP's sizes differed by over a quarter at 17 of 48 sites of Ni and 12 of 44 of Ir, against 4% of all others.", "The gradients are those of the magnetic state, whose order, uneven filling of the orbitals or slight distortion can give a site a gradient or an asymmetry that the structure's symmetry forbids. Where it makes a site's atoms differ, the largest is given. An NQR line leaves out the hyperfine field of that order, which would split it.", "The remaining notes are on the crystal's structure and ground state.", "In our tests on oxides, the gap in r²SCAN with a U missed measured ones by 0.5 eV on average, and was about as often too wide as too narrow.", "r²SCAN+U can choose the wrong magnetic order, or give one to a crystal that really has none."], "caution": "Some of these results are doubtful; see the notes after them.", "structure": {"cell": {"a": 10.187, "b": 5.934, "c": 5.905, "beta": 124.88}, "sites": [["Mg", "2a", 0, 0, 0], ["Ni", "2c", 0, 0, 0.5], ["Fe", "4f", 0.25, 0.25, 0.5], ["Fe", "4i", 0.3799, 0, 0.1308], ["O", "4i", 0.2472, 0, 0.2627], ["O", "4i", 0.2486, 0, 0.7366], ["O", "8j", 0.0107, 0.2413, 0.2612]], "relaxed_in": "r²SCAN+U (U = 2.4 eV on Ni and 2.5 eV on Fe)", "starting_structure": "a calculated one from the Materials Project"}, "values": {"sites": {"Mg": {"Vzz_1e21_V_per_m2": 0.3, "asymmetry": 0.32, "Vzz_axis": "at 79° to its shortest bond (to O)", "isotope": "25Mg", "quadrupole_coupling_size_MHz": 1.45, "highest_NQR_line_MHz": 0.427}, "Ni": {"Vzz_1e21_V_per_m2": 1.83, "asymmetry": 0.02, "isotope": "61Ni", "quadrupole_coupling_size_MHz": 7.15, "highest_NQR_line_MHz": 3.58}, "Fe1": {"Vzz_1e21_V_per_m2": -2.47, "asymmetry": 0.62}, "Fe2": {"Vzz_1e21_V_per_m2": 1.25, "asymmetry": 0.85}, "O1": {"Vzz_1e21_V_per_m2": -4.04, "asymmetry": 0.96, "isotope": "17O", "quadrupole_coupling_size_MHz": 2.5, "highest_NQR_line_MHz": 0.667}, "O2": {"Vzz_1e21_V_per_m2": 3.39, "asymmetry": 0.22, "isotope": "17O", "quadrupole_coupling_size_MHz": 2.1, "highest_NQR_line_MHz": 0.624}, "O3": {"Vzz_1e21_V_per_m2": 3.96, "asymmetry": 0.96, "isotope": "17O", "quadrupole_coupling_size_MHz": 2.45, "highest_NQR_line_MHz": 0.652}}}, "ground_state": {"method": "r²SCAN+U", "program": "our DFT code", "energy_above_hull_meV_per_atom": 1, "magnetic_order": "ferrimagnetic"}, "notes_on_the_results": {"notes": ["Where the asymmetry is near 1, Vzz's sign and axis say little."]}, "run_times": {"this_property": ["Our DFT code, r²SCAN+U single point with electric field gradients (14 atoms, 294 k-points, spin-polarised): 28 s on 16 vCPUs (AMD EPYC)."]}}